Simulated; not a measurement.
{"formula": "AlGeP", "space_group": "P3m1", "property": "point defect", "of": {"defect": "P vacancy", "site": ["P", "1c", "2/3", "1/3", 0.4067]}, "method": {"name": "HSE06 supercell at one k-point, with the atoms held where r²SCAN left them after a search in PBEsol, and corrected for its size", "program": "VASP 6.6.1, with our DFT code for the band gap and the permittivities, our DFT code for the step to the valence-band top, and pydefect 0.10.1 for the correction", "known_error": "This sort of defect wasn't checked systematically, but donors' levels deeper than 0.1 eV were 0.3 eV from measured ones on average, and anion vacancies' 0.5 eV. Any check of this hybrid's levels against measurement, here or in the notes, used r²SCAN's step from the supercell's highest filled level to the valence-band top. None was repeated with the hybrid's own step, which is used here. That step is calculated in our DFT code, and is taken to be the same in VASP."}, "caution": "Some of these results are doubtful; see the notes after them.", "values": {"host_band_gap_eV": 1.29, "stable_charges": [1, 0, -1], "transition_levels": [{"charges": "+1/0", "above_valence_band_eV": 0.53, "below_conduction_band_eV": 0.76}, {"charges": "0/-1", "above_valence_band_eV": 0.6, "below_conduction_band_eV": 0.69}]}, "structure": {"cell": {"a": 3.92, "c": 9.641}, "sites": [["Al", "1a", 0, 0, 0], ["Al", "1b", "1/3", "2/3", 0.3268], ["Ge", "1a", 0, 0, 0.7411], ["Ge", "1c", "2/3", "1/3", 0.6521], ["P", "1b", "1/3", "2/3", 0.0816], ["P", "1c", "2/3", "1/3", 0.4067]], "relaxed_in": "r²SCAN", "starting_structure": "a calculated one from the Alexandria database"}, "ground_state": {"method": "r²SCAN", "program": "our DFT code", "energy_above_hull_meV_per_atom": 63, "magnetic_order": "none"}, "notes_on_the_results": {"notes": ["Charges from +3 to −1 were calculated, in a supercell of 54 atoms whose images lie 11.8 Å apart. There, at one mean-value k-point, away from Γ, VASP relaxed 15 defect structures with PBEsol, and then, with r²SCAN, the best at each charge that the defect held. A relaxation stops, often at its first step in the second functional, once it is predicted to gain under 4 meV more in the first or 8 meV in the second, and that gain is counted. One that runs out of steps may have up to 50 meV left. The size correction (after Kumagai and Oba) uses a static permittivity of 11.3 to 11.4 by axis. Of two sites it is on the one that is lowest at a charge of +1, by 0.46 eV in PBEsol. Its other charges were started only there, and on another site its levels may differ.", "VASP then ran HSE06 on three of the defect's structures and on the perfect cell, with the atoms held. Those are the states that were stable in r²SCAN or might become so, and the hybrid hasn't tested any other charge. The valence-band top is the perfect cell's highest level, moved by HSE06's own step from its k-point to the true top, and the gap of 1.3 eV is HSE06's by our DFT code. The step from the perfect cell's highest filled level to the valence-band top is 0.25 eV, by two HSE06 runs in our DFT code on r²SCAN's structures: the perfect supercell at its one k-point, and the crystal's own cell on a k-mesh. Having only one k-point shifts that level, usually downwards through the exact exchange, and counting the step from it cancels that error.", "As the Fermi level rises through the gap, the defect's charge goes from +1 to 0, then −1. (+1/0) lies 0.53 eV above the valence-band top and 0.76 eV below the conduction-band bottom. (0/−1) lies 0.60 eV above the valence-band top and 0.69 eV below the conduction-band bottom.", "Counting from the valence-band top, the study from r²SCAN's energies, in the same gap, has (+1/0) at 0.53 eV; (0/−1) at 0.70 eV.", "At a charge of +1, its nearest Ge (at first 2.37 Å away) moves about 0.9 Å inwards, and its 3 nearest Al (at first 2.39 Å away) move by under 0.05 Å on average. At a charge of 0, with one unpaired electron and 63% of the atoms' spin on three Ge and two Al, its nearest Ge (at first 2.37 Å away) moves about 0.65 Å inwards, and its 3 nearest Al (at first 2.39 Å away) move about 0.1 Å inwards. At a charge of −1, its nearest Ge (at first 2.37 Å away) moves about 0.45 Å inwards, and its 3 nearest Al (at first 2.39 Å away) move about 0.3 Å inwards.", "The charge 0 is stable by only 0.03 eV, which is within this method's error, so it may not be stable at all.", "The remaining notes are on the crystal's structure and ground state.", "At its size, the gap in r²SCAN is typically 20 to 40% too narrow, by our tests, and can be under half the real one."]}, "run_times": {"this_property": ["Our DFT code, r²SCAN single point (6 atoms, 72 k-points): 6 s on 4 vCPUs (AMD EPYC).", "Our DFT code, HSE06 single point (6 atoms, 144 k-points): 27 s on 16 vCPUs (AMD EPYC).", "Our DFT code, r²SCAN single point with band energies (6 atoms, 144 k-points, bands at 4 k-points): 5 s on 4 vCPUs (AMD EPYC).", "Our DFT code, r²SCAN DFPT Γ-point phonons, permittivity and Born charges with their ground state (6 atoms, 243 k-points, 1,125-point k-mesh for the density and further k-points of its own for the field's response): 39 s on 16 vCPUs (AMD EPYC).", "pydefect, finite-size charge corrections, 16 runs: 2 to 3 s each on 4 vCPUs, summing to 36 s.", "Our DFT code, HSE06 single point of the perfect supercell for the step to the valence-band top (54 atoms, 1 k-point): 12 s on 16 vCPUs (Intel Xeon).", "Our DFT code, HSE06 single point with band edges for the step to the valence-band top (6 atoms, 192 k-points): 9 s on 16 vCPUs (Intel Xeon).", "Its runs, timed or not, include those on the perfect crystal, and the semilocal search for the defect's structures."]}}